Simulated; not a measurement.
{"formula": "Rb2NaLuBr6", "space_group": "Fm-3m", "property": "electric field gradients and quadrupole couplings", "method": {"name": "r²SCAN+rVV10", "program": "dft", "known_error": "In our tests on 74 crystals, 83 quadrupole couplings of various elements lay typically 10% from the measured ones, and within 25% four times in five, though small ones can be far off."}, "notes": ["The gradients are for atoms at rest. Vzz is the tensor's principal value of largest size. A coupling is the size of eQVzz/h, for the isotope's tabulated quadrupole moment Q (Stone, IAEA, INDC(NDS)-0833, 2021).", "Spin–orbit coupling is left out, which can move the gradients at and beside Lu. In our tests it moved some heavy elements' by next to nothing, and Bi's in Bi₂Se₃ by over half.", "The remaining notes are on the crystal's structure and ground state.", "The gap of a halide in r²SCAN+rVV10 is typically 25 to 35% too narrow, by our tests."], "values": {"sites": {"Rb": {"Vzz_1e21_V_per_m2": 0.0}, "Na": {"Vzz_1e21_V_per_m2": 0.0}, "Lu": {"Vzz_1e21_V_per_m2": 0.0}, "Br": {"Vzz_1e21_V_per_m2": 8.75, "asymmetry": 0.0, "Vzz_axis": "along ⟨100⟩ (along its bonds to Lu and Na)", "isotope": "79Br", "quadrupole_coupling_size_MHz": 65.3, "highest_NQR_line_MHz": 32.6}}}, "structure": {"cell": {"a": 11.037}, "sites": [["Rb", "8c", 0.25, 0.25, 0.25], ["Na", "4a", 0, 0, 0], ["Lu", "4b", 0.5, 0.5, 0.5], ["Br", "24e", 0.2546, 0, 0]], "relaxed_in": "r²SCAN+rVV10", "starting_structure": "a calculated one from the Alexandria database"}, "ground_state": {"method": "r²SCAN+rVV10", "program": "dft", "energy_above_hull_meV_per_atom": 20, "magnetic_order": "none"}, "notes_on_the_results": {"notes": ["Among the atoms of Br, Vzz lies along 3 different directions.", "By Löwdin's projections, Br's p orbital along the axis of Vzz holds 1.79 electrons, and the two across it 1.89 each on average. These counts move charge from anions to cations, so they compare only between sites with like neighbours, and to about 0.03 electron. In our tests an imbalance of under 0.2 electron followed the gradient poorly.", "The remaining notes are on the crystal's structure and ground state.", "The crystal lies 20 meV per atom above another structure of this formula, one from our own calculations in space group P2_1/c."]}, "run_times": {"this_property": ["r²SCAN+rVV10 single point with electric field gradients (10 atoms, 5×5×5 k-mesh): 9 s on 4 vCPUs (AMD EPYC).", "r²SCAN+rVV10 single point (10 atoms, 5×5×5 k-mesh): 10 s on 4 vCPUs (AMD EPYC).", "Together these used 76 vCPU-seconds."]}}